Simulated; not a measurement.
{"film": "amorphous In–Ga–Zn oxide (In:Ga:Zn = 3:1:1)", "defect": "two H in an oxygen vacancy", "method": "Plane-wave PAW DFT in VASP 6.6.1, with the potentials In_d, Ga_d_GW, Zn, O and H, at 450 eV, in a periodic amorphous cell of about 72 metal atoms, made self-consistent at the one k-point (¼, ¼, ¼). Each run begins with a rough one in PBEsol, which in a charged cell gives a BRMIX warning, as it starts from neutral atoms. Every run is a single point at a structure that r²SCAN relaxed in our DFT code, in a cell that a learned potential had quenched. A defect's structure is a minimum from a search about one site. It needn't be the lowest there, nor its charge the stable one. The cell has one defect for about 100 O, and a uniform background cancels any charge. Its O are matched to the perfect film's by the least movement, which also names any vacant site, and a distance from the defect is from the nearest of that site and its H. r²SCAN and LAK are meta-GGAs, and HSE06 is a screened hybrid. A shift is a core electron's binding energy, as XPS sees it, less its element's mean in the perfect cell. An initial-state shift has no hole, and is that of the depth of r²SCAN's 1s level, for the metals too. A shift with the hole comes from the cost in total energy of taking an electron from one atom's O 1s, In 3d, Ga 2p or Zn 2p shell and out of the cell, while the valence electrons relax, without spin, and the atoms and the other core electrons are held. That cost less the 1s level's depth is set against its mean over eight O, or two atoms of that metal, drawn at random from the perfect cell, and the difference is added to the initial-state shift. A defect's cell is aligned with the perfect one on the levels of the half of the atoms that lie furthest from the defect. The atoms described are any hydroxyl's O, the nearest metal to any H on metal and, where electrons are trapped, the nearby metal or pair of metals whose spheres gain most s electrons in r²SCAN. Beside an H, those must also match the metals that hold the electrons in our DFT code. If that leaves no O or no metal, the most changed one is added, which is that within 4 Å whose 1s level the defect moves most, up or down. In, Ga and Zn count as bonded to O within 2.65, 2.35 and 2.5 Å, and to H within 2.45, 2.2 and 2.25, and H to O within 1.3.", "film's_making": "The film is modelled by 8 cubic, periodic and stoichiometric cells of 168 atoms, with no surface and no hydrogen of their own. A learned potential cooled each from a melt, at 10 K/ps from 1,900 to 700 K, at no pressure. r²SCAN relaxed the cells to zero pressure, though a cube keeps a shear stress of about 1 GPa, and aged them: it put a vacancy (neutral, and +2) or a proton at each O, or a hydride beside each metal atom, relaxed, undid that and relaxed again, and kept any form that was over 0.04 eV lower with no O–O or metal–metal bond. A wider search can still find lower ones. A sputtered or ALD film isn't made so, and its structure may differ.", "known_errors": "An initial-state shift can have the wrong sign beside a defect: in our first 450 or so defects, r²SCAN's hole added 0.4 to 1.0 eV at a hydroxyl, and took 0.3 to 1.0 eV from a metal with trapped electrons, 0.2 ± 0.1 from a hydride's metal and 0.1 ± 0.2 from an O beside a vacancy. Beside a charged defect that was alone, with no free carriers, the shifts would be roughly 0.2 eV higher for each positive charge and lower for each negative one, which can be 100% of them, and that isn't added. The few drawn atoms leave the zero of the shifts with a hole unsure by about 0.04 eV, or 8% of a shift of 0.5 eV. In five defects' cells, a cutoff of 600 eV or four k-points moved r²SCAN's shifts by at most 0.01 eV, or 2% of their mean size. Between gases, such shifts were within about 5% of those of PySCF with all electrons, though each metal had only two or three gases. No larger cell was tried, and no second code has repeated a film.", "lab_check": "Against hydroxyls' measured O 1s shifts in eight crystalline hydroxides and oxyhydroxides, r²SCAN's were 14% (0.16 eV) off on average, mostly too small, which passes our bar of 25%. LAK's and HSE06's were 12% off. In amorphous InGaZnO₄, ZnGa₂O₄ and ZnAl₂O₄, seven separations of O 1s from a metal's line, less the same in that metal's own oxide, were 92% (0.23 eV) off in r²SCAN, which misses that bar, though the sources themselves scatter by 0.1 to 0.3 eV. The shifts of metal–metal bonds in GaSe and InSe had the right sign and were 33% too small, but are too few for a test. No shift at a vacancy or a hydride was checked.", "series": "XPS shifts: pairs of H in oxygen vacancies in amorphous In–Ga–Zn oxide (In:Ga:Zn = 3:1:1)", "cell": {"name": "cell 2, site 159", "atoms_with_no_defect": "In42 Ga14 Zn14 O98", "side_Å": 12.91, "film's_density_g/cm³": 6.27}, "charge": "+2", "hydrogen_is": "one H on metal and a hydroxyl", "metals_about_the_vacant_site_in_the_perfect_film": "In2Zn2", "atoms_within_4_Å_of_the_defect_or_described_below,_by_their_numbers_in_this_cell,_xyz_in_Å": "the vacant site: -0.05 -0.19 -0.20; H 167: 0.00 0.00 0.00; H 168: -0.46 1.40 3.03; O 79: -1.30 0.93 2.86; In 30: -0.30 -0.82 1.64; Zn 65: 1.96 0.60 -0.06; O 125: -0.06 3.19 2.12; O 153: 1.33 0.06 2.58; In 21: -1.46 1.04 -1.78; In 5: -1.93 2.52 1.39; O 96: -1.94 -1.04 -1.77; Zn 62: -0.53 -2.41 -1.61; In 32: -2.12 0.24 4.79; Ga 47: 1.38 0.04 4.44; O 141: 2.42 -1.22 0.34; O 148: -2.59 1.11 0.07; O 100: -0.18 -0.34 5.32; Ga 46: -0.34 4.26 3.62; O 135: 2.12 1.70 4.67; O 142: -0.86 3.51 5.24; O 131: 1.74 2.54 0.22; Zn 60: -3.08 -0.97 0.01; O 166: -2.20 -1.53 1.67; O 118: -0.06 0.60 -3.40; In 40: 2.22 3.14 2.26; O 87: 2.64 0.90 -1.89; O 81: -0.34 2.82 -1.87; O 85: 0.99 -2.37 -2.66; O 90: 0.63 -2.71 2.30; O 162: -1.05 -3.66 -0.31; In 4: 1.10 3.11 5.83; O 76: 1.45 4.43 4.01; O 127: -3.61 3.26 2.36; O 139: -3.91 0.14 3.69; In 0: 2.03 -0.55 -3.29; In 38: 2.56 -1.75 2.37", "atoms": [{"line": "O 1s of atom 79", "is": "a hydroxyl's O", "neighbours_(and_how_many_O_each_metal_has)": "In at 2.20 Å (5 O), In at 2.26 Å (5 O), In at 2.36 Å (4 O); H at 0.972 Å", "from_the_defect_Å": 0.97, "in_the_perfect_film": "In at 2.07 Å (5 O), In at 2.11 Å (5 O), In at 2.12 Å (5 O)", "moved_from_there_Å": 0.06, "initial-state_shift_in_r²SCAN_eV": 1.31, "of_which_the_change_from_the_perfect_film_eV": 1.73, "shift_with_the_hole_eV": {"r²SCAN": 1.99, "LAK": 2.15, "HSE06": 2.02}}, {"line": "In 3d of atom 30", "is": "the nearest metal to an H on metal", "neighbours": "O at 2.03, 2.08, 2.20 and 2.36 Å; H at 1.86 Å; nearest metal In at 3.09 Å", "from_the_defect_Å": 1.86, "in_the_perfect_film": "O at 2.05, 2.09, 2.12, 2.12 and 2.31 Å; nearest metal In at 3.19 Å", "moved_from_there_Å": 0.28, "initial-state_shift_in_r²SCAN_eV": 0.67, "of_which_the_change_from_the_perfect_film_eV": 0.7, "shift_with_the_hole_eV": {"r²SCAN": 0.51, "LAK": 0.53, "HSE06": 0.52}}], "other_atoms_within_4_Å": {"columns": "the atom (and its neighbours), its distance from the defect in Å, its initial-state shift in r²SCAN, and the change in that from the perfect film, in eV", "rows": ["Zn 65 (3 O and 1 H, was 4 O) 2.05 0.59 0.74", "O 125 (In3Ga) 2.05 0.51 0.23", "O 153 (In2Ga) 2.29 0.04 0.07", "In 21 (5 O, was 6 O) 2.45 0.47 0.48", "In 5 (5 O) 2.47 0.33 0.36", "O 96 (InGaZn2) 2.60 0.98 0.64", "Zn 62 (3 O, was 4 O) 2.67 0.73 0.81", "In 32 (5 O) 2.68 0.19 0.35", "Ga 47 (4 O) 2.69 0.06 0.04", "O 141 (In2Zn) 2.73 -0.33 0.21", "O 148 (In3Zn) 2.82 0.48 0.36", "O 100 (In2Ga) 2.88 0.25 0.18", "Ga 46 (4 O) 2.93 0.14 0.03", "O 135 (In2Ga) 3.07 0.31 0.02", "O 142 (In2Ga) 3.08 0.35 0.06", "O 131 (In3Zn) 3.09 0.01 0.26", "Zn 60 (5 O) 3.14 0.29 0.15", "O 166 (InGaZn) 3.15 0.46 0.22", "O 118 (In3Ga) 3.29 0.32 0.17", "In 40 (5 O) 3.30 0.47 0.11", "O 87 (In3Zn) 3.36 -0.12 0.07", "O 81 (In3Ga) 3.41 -0.05 0.09", "O 85 (In3Zn) 3.45 0.17 0.26", "O 90 (In4) 3.61 0.42 0.15", "O 162 (In3Zn) 3.62 -0.19 0.14", "In 4 (5 O) 3.63 -0.02 0.01", "O 76 (In3Ga) 3.72 0.22 0.10", "O 127 (In2Zn2) 3.72 0.53 0.07", "O 139 (In2Ga) 3.73 0.47 0.21", "In 0 (6 O) 3.74 0.31 0.09", "In 38 (5 O) 3.90 0.25 0.17"]}, "initial-state_shifts_in_r²SCAN_of_the_cell's_96_O_other_than_a_hydroxyl's": {"mean_change_from_the_perfect_film_of_the_19_within_4_Å_eV": 0.18, "greatest_eV": {"here": 0.98, "at_the_same_sites_in_the_perfect_film": 0.88}, "number_over_+0.8_eV": {"here": 3, "at_the_same_sites_in_the_perfect_film": 1}}, "rough_addition_to_the_shifts_beside_the_defect_if_it_were_alone,_with_no_background_or_free_carriers,_as_a_point_charge_in_the_film's_calculated_static_permittivity_eV": 0.38, "mean_seconds_for_one_hole_on_16_vCPUs,_with_the_last_two_starting_from_r²SCAN's_orbitals": {"the start in PBEsol": 334, "r²SCAN": 522, "LAK": 640, "HSE06": 3198}, "run_times": ["r²SCAN ground state, with core levels and field gradients, in VASP, 2 runs (168 to 169 atoms): 651 to 664 s each on 16 vCPUs (AMD EPYC, Intel Xeon).", "single points with a core hole in r²SCAN, then LAK, then HSE06, in VASP, 2 runs (169 atoms): 4,543 to 4,850 s each on 16 vCPUs (AMD EPYC).", "LAK ground state, with core levels and field gradients, in VASP (169 atoms): 954 s on 16 vCPUs (AMD EPYC).", "HSE06 ground state, with core levels and field gradients, in VASP (169 atoms): 3,040 s on 16 vCPUs (AMD EPYC)."]}